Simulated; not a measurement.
{"formula": "FeSbTe", "space_group": "Pmn2_1", "property": "magnetic ground state among collinear orders", "method": {"name": "r²SCAN", "program": "dft", "known_error": "On metals of V to Ni other than oxides and halides in our tests, it told rightly whether a magnet has a net moment or is an antiferromagnet in 82 of 96, made strong magnets' net moments 14% too large on average, and gave moments to 13 of 22 that have no magnetic order. Its competing phases and elements may have used any of our builds. Put on one zero, their energies agreed within 0.13 meV per atom in nine of ten, but about one magnetic run in fifty ended in another state."}, "notes": ["The moments are spins alone, and a site's is that within a sphere whose radius is about 0.4 of its atom's shortest bond.", "The values with spin–orbit coupling rest on a further run, with no atom moved and the spins started along c. All the others leave it out.", "Plain r²SCAN's moments in the antiferromagnetic metals that we tested were about right where the measured ones are large, but 1 to 2 μB too high where those are about 2 μB or less. Plain r²SCAN also gives moments, small or large, to many metals that have no magnetic order."], "caution": "Some of these results are doubtful; see the notes after them.", "structure": {"cell": {"a": 3.662, "b": 5.467, "c": 6.401}, "sites": [["Fe", "2a", 0, 0.2468, 0], ["Sb", "2a", 0, 0.4616, 0.3538], ["Te", "2a", 0, 0.048, 0.637]], "relaxed_in": "r²SCAN", "starting_structure": "a calculated one from the Alexandria database"}, "values": {"magnetic_order": "antiferromagnetic", "kind_of_order_is_decided_in_this_method": true, "net_moment_μB_per_formula_unit": 0.0, "site_moments_μB": {"Fe": [1.51, -1.51]}, "with_spin_orbit": {"sizes_of_spin_moments_μB": {"Fe": 1.53}}, "without_it_on_the_same_k_points": {"sizes_of_spin_moments_μB": {"Fe": 1.53}}, "list_of_orders": [{"order": "the ground state's order (spins opposed in none of the Fe–Fe pairs at 3.63 Å, all at 4.55 Å, all at 4.60 Å and none at 5.47 Å)", "energy_meV_per_magnetic_atom": -40}, {"order": "spins opposed in none of the Fe–Fe pairs at 3.63 Å, half at 4.55 Å, half at 4.60 Å and none at 5.47 Å", "energy_meV_per_magnetic_atom": -25}, {"order": "spins opposed in none of the Fe–Fe pairs at 3.63 Å, half at 4.55 Å, half at 4.60 Å and all at 5.47 Å", "energy_meV_per_magnetic_atom": -24}, {"order": "spins opposed in none of the Fe–Fe pairs at 3.63 Å, all at 4.55 Å, none at 4.60 Å and all at 5.47 Å", "energy_meV_per_magnetic_atom": -15.6}, {"order": "parallel spins (1.1 μB on Fe)", "energy_meV_per_magnetic_atom": 0}, {"order": "spins opposed in all of the Fe–Fe pairs at 3.63 Å, half at 4.55 Å, half at 4.60 Å and none at 5.47 Å", "energy_meV_per_magnetic_atom": 12.5}]}, "ground_state": {"method": "r²SCAN", "program": "dft", "energy_above_hull_meV_per_atom": 80}, "notes_on_the_results": {"notes": ["By their coarse meshes of k-points, the list's energies can be several meV off.", "Spins are parallel out to 3.66 Å, and opposed in all of the Fe–Fe pairs at 4.57 Å and in all at 4.61 Å. The spins form alternating (001) layers, 3.2 Å apart.", "This is the lowest state found from 18 collinear starts. The list's distances and energies, per Fe, are from rougher runs with fewer k-points, on the structure relaxed from parallel spins. With the two compared states relaxed and with the full k-points, this state lies 44 meV per Fe below parallel spins. The list leaves out further states, from −14.9 up.", "The ground state's bands, in r²SCAN, touch or overlap only slightly, and that functional can close a real gap."]}}